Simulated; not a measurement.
{"title": "InCH₃(g) → InCH₃*, on GaN(11-20)", "sort": "adsorption of a growth species", "process": "epitaxy on GaN from the vapour, or its doping, pretreatment or contamination", "equation": "InCH₃(g) → InCH₃*", "surface": "GaN(11-20): the unreconstructed a-plane. It is clean. In the equation, * marks a group on the surface.", "molecules": ["monomethylindium"], "series": [{"series": "adsorption of a growth species, as the reaction changes (crystal: GaN; face: (11-20); cover: none)", "what_changes": "the reaction", "here": "InCH₃(g) → InCH₃*"}, {"series": "adsorption of a growth species, as the face changes (reaction: InCH₃(g) → InCH₃*; crystal: GaN; cover: none)", "what_changes": "the face", "here": "(11-20)"}, {"series": "adsorption of a growth species, as the crystal changes (reaction: InCH₃(g) → InCH₃*; face: (11-20); cover: none)", "what_changes": "the crystal", "here": "GaN"}], "method": {"slab": "The slab has 5 atomic layers, and was built at the bulk's r²SCAN+rVV10 lattice constants. Its lowest layer is held, as is the underside's ending of H. The top's reconstruction and cover were chosen, and weren't tested against others. For this record DFT relaxed all but the 32 held atoms of the slab's 96 (Ga₄₀N₄₀H₁₆), in a periodic cell of 11.01 by 10.35 Å at 90° (1.14 nm²) that is 22.5 Å high.", "dft": "Plane-wave PAW DFT in our DFT code, with a cutoff of 510 eV (around which the plane waves fade out), a 2×2 mesh of k-points shifted from Γ by 0.5 and 0.5 of a step, Gaussian smearing of 0.02 eV and a dipole correction. Each gas is one molecule in a box, at the same cutoff. Structures were converged on r²SCAN+rVV10's own forces, to 0.03 eV/Å unless a doubt says otherwise, by our optimiser, in which a learned potential only chooses the next point. Each energy is then a single point with a search for lower electronic states, magnetic ones included. The values in HSE06-D3(BJ), rev-vdW-DF2, RPBE and ωB97M-V are such single points on r²SCAN+rVV10's structures, and not those methods' own minima or saddles. RPBE has no dispersion term, so can put a state that dispersion binds, as it does a large adsorbed molecule, far too high.", "search": "Where a state's sites or forms were searched, that was done with the potential PET-MAD (PET-MAD-S 1.6, learned from r²SCAN without spin), with D3(BJ) added. DFT relaxed the lowest few, and its lowest is given, passing over any that were seen to have split or swapped atoms. A lower form may exist."}, "known_errors": ["This sort of step hasn't been checked against measurements. Where 17 of our saddles' energies from the gas were set against experiments, mostly for small molecules on silicon and metals, r²SCAN+rVV10 was off by 0.38 eV on average (70% of their mean size), and too low in 16. On the same structures the error was 0.30 eV (55%) in rev-vdW-DF2, 0.28 eV (51%) in RPBE.", "On our structures, mostly of non-metals, VASP's single points repeated 133 of r²SCAN+rVV10's barriers to 0.008 eV on average (1% of their mean size), and 159 reaction energies to 0.012 eV (1%). A finer k-mesh moved such values by under 0.01 eV on average (under 1%), and by 0.17 eV at most.", "Energies are electronic ones, extrapolated to no smearing, with no zero-point, thermal or entropy terms and no spin–orbit coupling. They hold for this slab and coverage, and the slab's size wasn't varied for this case."], "doubts": ["Some of these results are doubtful; see the notes after them."], "values": [{"quantity": "adsorption energy", "definition": "The energy with the molecule in the lowest place that was found, less that of the surface and the molecule apart, so it's negative where it binds. No path from the gas was calculated.", "eV": null, "withheld_because": ["In each place that DFT relaxed, the methyl passed to the surface, so the molecule isn't merely adsorbed."]}], "states": {"about": "All of these are r²SCAN+rVV10's, unless a key names another method. An atom's number is its place in the cell, and a bonded neighbour is any atom within about 1.3 times the sum of the covalent radii, which at a saddle can be a mere contact. A slab's gap and edges are those of the whole thin slab at its k-points, surface states and underside included, so they aren't the material's own. Those points omit Γ, so they can overstate even the slab's gap, and serve only to compare states. Where a molecule has no bound empty level, its LUMO is a state of its box. The dipole is the whole cell's, and is positive where its positive end is on top.", "each": [{"state": "the surface", "formula": "Ga₄₀N₄₀H₁₆", "forms_relaxed_by_dft": 1, "gap_eV": {"r²SCAN+rVV10": 3.13, "HSE06-D3(BJ)": 3.98}, "band_edges_from_the_vacuum_eV": {"r²SCAN+rVV10": {"highest_filled": -6.19, "lowest_empty": -3.05}, "HSE06-D3(BJ)": {"highest_filled": -6.61, "lowest_empty": -2.63}}, "dipole_e_Å": 0.05}, {"state": "InCH₃ in the gas", "formula": "InCH₃", "bonded_neighbours_Å": {"In1": "C2 2.23", "C2": "H4 1.09, H5 1.09, H3 1.09, In1 2.23"}, "bader_charges_e": {"In1": 0.51, "C2": -0.44}, "homo_lumo_gap_eV": {"r²SCAN+rVV10": 2.76, "HSE06-D3(BJ)": 3.22}}, {"state": "InCH₃ on the surface", "formula": "Ga₄₀InCH₁₉N₄₀", "forms_relaxed_by_dft": 1, "bonded_neighbours_Å": {"In97": "N8 2.22, Ga10 2.93, Ga6 3.04, Ga26 3.29", "C98": "H101 1.09, H99 1.10, H100 1.10, Ga6 2.01"}, "bader_charges_e": {"In97": 0.72, "C98": -0.5}, "gap_eV": {"r²SCAN+rVV10": 2.34, "HSE06-D3(BJ)": 3.02}, "band_edges_from_the_vacuum_eV": {"r²SCAN+rVV10": {"highest_filled": -5.63, "lowest_empty": -3.29}, "HSE06-D3(BJ)": {"highest_filled": -5.99, "lowest_empty": -2.97}}, "dipole_e_Å": 0.33, "positions_Å": "Ga6 10.13 2.55 13.77; N8 10.06 4.53 13.66; Ga10 6.22 5.32 13.50; Ga26 9.16 5.18 12.05; In97 8.50 4.66 15.23; C98 9.28 2.00 15.50; H99 9.52 0.93 15.52; H100 9.77 2.44 16.38; H101 8.20 2.06 15.61"}]}, "notes_on_the_results": {"doubts": ["As DFT relaxed the state “InCH₃ on the surface”, Ga6–C98 formed, and N4–In97 parted."]}, "run_times": ["relaxations with the learned potential PET-MAD and D3(BJ) (101 atoms): 181 s on 8 vCPUs (AMD EPYC).", "r²SCAN+rVV10 relaxation in our DFT code, with the learned potential PET-MAD choosing the steps, 2 runs (96 to 101 atoms): 74 to 150 s each on 16 vCPUs (AMD EPYC).", "r²SCAN+rVV10 single point in our DFT code, with a search for lower electronic states, 2 runs (96 to 101 atoms): 67 to 191 s each on 16 vCPUs (AMD EPYC, Intel Xeon).", "rev-vdW-DF2 single point in our DFT code, with a search for lower electronic states, 2 runs (96 to 101 atoms): 60 to 264 s each on 16 vCPUs (AMD EPYC, Intel Xeon).", "RPBE single point in our DFT code, with a search for lower electronic states, 2 runs (96 to 101 atoms): 59 to 232 s each on 16 vCPUs (AMD EPYC, Intel Xeon).", "HSE06-D3(BJ) single point in our DFT code, with a search for lower electronic states (96 atoms): 1,489 s on 16 vCPUs (Intel Xeon).", "ωB97M-V single point in our DFT code, with a search for lower electronic states (96 atoms): 4,077 s on 16 vCPUs (Intel Xeon).", "r²SCAN+rVV10 relaxation of a molecule in our DFT code, with the learned potential PET-MAD choosing the steps (5 atoms): 15 s on 8 vCPUs (AMD EPYC).", "r²SCAN+rVV10 single point of a molecule in our DFT code, with a search for lower electronic states (5 atoms): 22 s on 8 vCPUs (AMD EPYC).", "rev-vdW-DF2 single point of a molecule in our DFT code, with a search for lower electronic states (5 atoms): 11 s on 8 vCPUs (AMD EPYC).", "RPBE single point of a molecule in our DFT code, with a search for lower electronic states (5 atoms): 6 s on 8 vCPUs (AMD EPYC).", "HSE06-D3(BJ) single point of a molecule in our DFT code, with a search for lower electronic states (5 atoms): 13 s on 8 vCPUs (AMD EPYC).", "ωB97M-V single point of a molecule in our DFT code, with a search for lower electronic states (5 atoms): 35 s on 8 vCPUs (AMD EPYC).", "HSE06-D3(BJ) single point in our DFT code, with a search for lower electronic states (101 atoms): 21 s on one H100.", "ωB97M-V single point in our DFT code, with a search for lower electronic states (101 atoms): 46 s on one H100."]}